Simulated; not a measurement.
{"reaction": "ZnMe(Me-amd) → ZnMe + Me-amd", "what": "Loss of Me-amd from (N,N'-dimethylacetamidinato)(methyl)zinc as a radical, in the gas", "ligands": {"Me": "methyl", "Me-amd": "N,N'-dimethylacetamidinato"}, "about": "Each species is calculated as one uncharged molecule in vacuum, in its lowest form found, whatever its form in a real solid, liquid or vapour. Molecules are chosen to fill series, and some have never been made.", "series": ["Loss of X from ZnMeX as a radical, in the gas", "Loss of Me-amd from Zn(Me-amd)Z as a radical, in the gas"], "method": {"program": "The DFT code, in Gaussian basis sets, with all electrons and scalar relativity (X2C).", "structures": "Shapes, conformers and spins were searched with the learned potential OrbMol-v2. The lowest few of each spin were then relaxed in PBE0-D3(BJ), which also gave the harmonic vibrations. That used x2c-TZVPPall on C and H, and the energies' basis on other atoms.", "energies": "Single points on those structures, each with a search for lower electronic states, in x2c-TZVPPall (quadruple zeta from K on) with added diffuse functions, and with no counterpoise correction. Open shells are unrestricted, and so is a singlet where that lowers it. Each species has the spin that is lowest in ωB97M-V, which is the main method. ωB97M(2) is a double hybrid.", "CCSD(T)": "On restricted Hartree–Fock orbitals, in x2c-TZVPPall, plus MP2's change on going to x2c-QZVPPall with added diffuse functions. Hf to Hg instead have cc-pwCVTZ-PP and cc-pwCVQZ-PP, with core potentials. The valence is correlated, with any shells just under it, and the rest is frozen. It isn't extrapolated to a complete basis. Where CCSD(T)'s reference wasn't Hartree–Fock's lowest determinant, both runs of MP2 kept that reference, by maximum overlap. ", "thermal_terms": "An ideal gas at 1 bar, of rigid rotors with PBE0-D3(BJ)'s unscaled harmonic vibrations. The entropy of modes under about 100 cm⁻¹ is damped by Grimme's formula. Only one conformer counts, so entropies and free energies of floppy molecules are rough. All the methods share these terms, and the spin–orbit shift.", "charges_and_bond_orders": "Intrinsic charges and spin populations come from the DFT code's own form of intrinsic atomic orbitals, and bond orders are Wiberg–Mayer indices in similar orbitals.", "spin_orbit_coupling": "Only degenerate radicals' first-order lowering is counted, from their PBE0 orbitals, or for a free atom from the DFT code's built-in PBE atom."}, "check_against_measurements": "This reaction counts as unchecked, as the check had too few cases like it. On 36 measured main-group bond enthalpies (nearly all to H, halogens or alkyls, and none of them to Ga or In), ωB97M-V is off by a mean of 10 kJ/mol (3.1%), and passes the marks that were set beforehand.", "check_of_the_search": "Of 139 random reactions that were searched again, with 2.5 times the effort and other random starts, 0 of 263 species and 2 of 32 saddles came out over 4 kJ/mol lower. The largest fall in a barrier was 41 kJ/mol (13%). The reaction enthalpies moved by a mean of 0.1 kJ/mol (0.04%). That leaves out 1 whose repeat hadn't ended.", "doubts": ["Some of these results are doubtful; see the notes after them."], "products_less_reactants": {"enthalpy_at_298_K_kJ_per_mol": {"ωB97M-V": 354.2, "PBE0-D3(BJ)": 339.6, "r²SCAN-D4": 334.5, "ωB97M(2)": 367.0, "CCSD(T)": 378.7}, "agreement": "The 5 values agree on its sign. They span 44 kJ/mol, or 12% of ωB97M-V's.", "its_parts_kJ_per_mol": {"ωB97M-V electronic energy": 366.9, "spin–orbit shift": 0.0, "PBE0-D3(BJ) zero-point energy": -11.8, "heating to 298 K": -0.9}, "PBE0-D3(BJ)_entropy_at_298_K_J_per_mol_K": 159, "ωB97M-V_Gibbs_energy_at_1_bar_kJ_per_mol": {"298 K": 307, "500 K": 272, "700 K": 237}, "D3(BJ)_dispersion's_part_of_PBE0's_value_kJ_per_mol": 8.8}, "the_broken_bond_in_PBE0-D3(BJ)": {"ligand": "Me-amd", "binds": "by 2 of its 2 possible donor atoms", "distances_Å": {"Zn–N": [2.023, 2.033]}, "sum_of_those_bonds'_orders": 0.45, "ligand's_intrinsic_charge_e": -0.72, "ligand's_Bader_charge_e": -0.6, "electronic_energy_to_part_the_unrelaxed_fragments_kJ_per_mol": 380, "their_relaxation_afterwards_kJ_per_mol": {"the rest": -3, "the ligand": -26}}, "ceilings_on_the_rate": {"method": "A rough ceiling, as no path was searched: the equilibrium constant, times the rate at which the two products would rejoin if every collision of hard spheres 5 Å across did so, and at most kT/h. A barrier to rejoining, a change of spin or the need to line up makes the real rate lower, perhaps by powers of ten. It's the forward rate alone, in the high-pressure limit, so a small molecule at a reactor's pressure can be far slower, and a surface far faster. The rates aren't checked against measurements, and an error of 10 kJ/mol changes one 8-fold at 300 °C. The methods share their entropies, whose error can be tenfold too, and isn't in the spread.", "200 °C": {"log10_of_the_rate_per_s": {"ωB97M-V": -20.8, "PBE0-D3(BJ)": -19.1, "r²SCAN-D4": -18.6, "ωB97M(2)": -22.2, "CCSD(T)": -23.5}, "spread_across_methods_in_powers_of_ten": 4.9, "in_ωB97M-V": {"set_by": "the products' parting", "ΔH_kJ_per_mol": 353, "log10_of_the_prefactor_of_exp(−ΔH/RT)_per_s": 18.2}}, "300 °C": {"log10_of_the_rate_per_s": {"ωB97M-V": -13.9, "PBE0-D3(BJ)": -12.5, "r²SCAN-D4": -12.1, "ωB97M(2)": -15.0, "CCSD(T)": -16.1}, "spread_across_methods_in_powers_of_ten": 4.0, "in_ωB97M-V": {"set_by": "the products' parting", "ΔH_kJ_per_mol": 352, "log10_of_the_prefactor_of_exp(−ΔH/RT)_per_s": 18.2}}, "400 °C": {"log10_of_the_rate_per_s": {"ωB97M-V": -9.0, "PBE0-D3(BJ)": -7.9, "r²SCAN-D4": -7.5, "ωB97M(2)": -10.0, "CCSD(T)": -10.9}, "spread_across_methods_in_powers_of_ten": 3.4, "in_ωB97M-V": {"set_by": "the products' parting", "ΔH_kJ_per_mol": 351, "log10_of_the_prefactor_of_exp(−ΔH/RT)_per_s": 18.2}}}, "species": [{"species": "ZnMe(Me-amd)", "name": "(N,N'-dimethylacetamidinato)(methyl)zinc", "formula": "C5H12N2Zn", "spin": "singlet", "starts_relaxed": {"by the learned potential": 24, "by DFT, until clearly higher": 1}, "in_PBE0-D3(BJ)": {"bonds_to_the_centre": [{"ligand": "Me", "count": 1, "distances_Å": {"Zn–C": 1.934}, "bond_order": 0.62, "relaxed_force_constant_N_per_m": 224, "ligand's_intrinsic_charge_e": -0.57}, {"ligand": "Me-amd", "count": 1, "binds": "by 2 of its 2 possible donor atoms", "distances_Å": {"Zn–N": [2.023, 2.033]}, "sum_of_those_bonds'_orders": 0.45, "ligand's_intrinsic_charge_e": -0.72}], "angles_degrees": {"C–Zn–N": [147, 148], "N–Zn–N": [66]}, "centre's_charge_e": {"intrinsic": 1.29, "Bader": 1.0}, "dipole_moment_D": 2.62, "highest_filled_level_eV": -5.71, "orbital_gap_eV": 5.4, "zero_point_energy_kJ_per_mol": 435.5, "entropy_at_298_K_J_per_mol_K": 457, "strongest_harmonic_infrared_bands_[cm⁻¹,km/mol]": [[1274, 75], [1435, 155], [1599, 510], [2986, 228], [3037, 75]], "atoms_Å": "Zn 0.000 0.000 0.000; C 1.501 -0.714 -0.989; H 1.224 -1.644 -1.491; H 2.349 -0.927 -0.335; H 1.835 -0.012 -1.757; C -2.810 1.493 -0.951; N -1.807 0.927 -0.095; C -1.905 0.900 1.222; C -3.057 1.444 2.002; N -0.859 0.333 1.801; C -0.749 0.195 3.224; H -2.974 2.563 -0.772; H -2.489 1.389 -1.987; H -3.781 0.989 -0.865; H -3.830 1.856 1.359; H -2.710 2.227 2.681; H -3.493 0.658 2.621; H -0.758 1.159 3.750; H 0.195 -0.292 3.464; H -1.549 -0.420 3.657"}}, {"species": "ZnMe", "name": "methylzinc", "formula": "CH3Zn", "spin": "doublet", "⟨S²⟩_in_ωB97M-V": 0.756, "starts_relaxed": {"by the learned potential": 16, "by DFT, until clearly higher": 3}, "in_PBE0-D3(BJ)": {"bonds_to_the_centre": [{"ligand": "Me", "count": 1, "distances_Å": {"Zn–C": 2.005}, "bond_order": 0.64, "relaxed_force_constant_N_per_m": 138, "ligand's_intrinsic_charge_e": -0.57}], "centre's_charge_e": {"intrinsic": 0.57, "Bader": 0.32}, "centre's_intrinsic_spin_population": 0.57, "dipole_moment_D": 0.25, "highest_filled_level_eV": -5.12, "orbital_gap_eV": 2.98, "zero_point_energy_kJ_per_mol": 89.6, "entropy_at_298_K_J_per_mol_K": 254, "strongest_harmonic_infrared_bands_[cm⁻¹,km/mol]": [[452, 9], [1099, 5], [1432, 8], [3048, 14], [3156, 14]], "atoms_Å": "Zn 0.000 0.000 0.000; C -0.576 1.167 -1.526; H -1.552 1.592 -1.293; H -0.636 0.559 -2.429; H 0.159 1.962 -1.656"}}, {"species": "Me-amd", "name": "the neutral radical of the N,N'-dimethylacetamidinato ligand", "formula": "C4H9N2", "smiles": "C[N]C(C)=NC", "spin": "doublet", "⟨S²⟩_in_ωB97M-V": 0.786}], "notes_on_the_results": {"doubts": ["The DFT code warned of Me-amd in CCSD(T) (reference not lowest), so that method's value is less sure."]}, "run_times": ["search over shapes, conformers and spins, with the learned potential OrbMol-v2, 3 runs (5 to 20 atoms): 18 to 72 s each on 4 vCPUs (AMD EPYC).", "PBE0-D3(BJ) relaxations and vibrations, in the DFT code (20 atoms): 229 s on 8 vCPUs (AMD EPYC).", "single points in four functionals, with PBE0's charges and bond orders, in the DFT code (20 atoms): 109 s on 8 vCPUs (AMD EPYC).", "PBE0-D3(BJ) relaxations and vibrations, in the DFT code, 2 runs (5 to 15 atoms): 45 to 69 s each on 4 vCPUs (AMD EPYC).", "single points in four functionals, with PBE0's charges and bond orders, in the DFT code, 2 runs (5 to 15 atoms): 32 to 68 s each on 4 vCPUs (AMD EPYC).", "CCSD(T) in a triple-zeta basis, and MP2 in a quadruple-zeta one, in the DFT code, 3 runs (15 to 20 atoms): 464 to 730 s each on 16 vCPUs (AMD EPYC).", "CCSD(T) in a triple-zeta basis, and MP2 in a quadruple-zeta one, in the DFT code (5 atoms): 20 s on 4 vCPUs (AMD EPYC).", "PBE0-D3(BJ) single points of the two unrelaxed fragments, in the DFT code (15 atoms): 11 s on 4 vCPUs (AMD EPYC)."]}